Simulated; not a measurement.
{"formula": "Mg3ZnSe4", "space_group": "P-43m", "property": "orbital make-up of the electronic states", "method": {"name": "r²SCAN+rVV10, with Löwdin's projections of the states", "program": "our DFT code", "known_error": "In our tests on 61 crystals, our DFT code and VASP agreed within 0.05 eV on a centre and 1 point on a share nine times in ten, but another choice of orbitals often changes a share by 10 to 60% of itself, and typically moves a centre by 0.1 eV, or by 0.3 for an early metal's d and 0.7 for a metal's p."}, "notes": ["Our DFT code projects the states on free atoms' orbitals, made orthogonal by Löwdin's method, and our own script averages over energy, so counts and shares are approximate.", "A shell's centre is the mean energy of the middle 80% of its filled states, over all its element's atoms, and its marks are the means around their 10% and 90% points. Its count includes its share of the bonds, so a formally empty shell has one too.", "In our tests against measurement (in arXiv:1505.05245 and arXiv:2007.11150), r²SCAN put the d states of Zn and Cd 1.6 to 3.2 eV too high.", "Energies are from the valence-band top, and states are counted down to −17 eV. A shell may have gaps between its marks, so its centre is a mean and needn't be a level. Weight in a distant band can pull a mark far out, and the centre too.", "The shares of the highest filled and the lowest empty state are means over any states that are degenerate with them. Those within 0.3 eV can differ, since a flatter band nearby can outweigh that state.", "These states are calculated without spin–orbit coupling, which would split Se 4p.", "The remaining notes are on the crystal's structure and ground state.", "The gap in r²SCAN+rVV10 is typically 20 to 30% too narrow, by our tests."], "caution": "Some of these results are doubtful; see the notes after them.", "structure": {"cell": {"a": 5.857}, "sites": [["Mg", "3c", 0, 0.5, 0.5], ["Zn", "1a", 0, 0, 0], ["Se", "4e", 0.2434, 0.2434, 0.2434]], "relaxed_in": "r²SCAN+rVV10", "starting_structure": "a calculated one from the Alexandria database"}, "values": {"filled_shells": {"Zn 3d": {"electrons_per_atom": 10.0, "centre_eV": -5.75, "lower_mark_eV": -5.8, "upper_mark_eV": -5.5}, "Se 4p": {"electrons_per_atom": 5.4, "centre_eV": -1.57, "lower_mark_eV": -3.3, "upper_mark_eV": -0.4}}, "shares_within_0.3_eV_of_the_valence_band_top_percent": {"Se 4p": 96, "Zn 3d": 2, "the rest": 2}, "shares_within_0.3_eV_of_the_conduction_band_bottom_percent": {"Se 4p": 8, "the rest": 92}, "shares_of_the_highest_filled_state_percent": {"Se 4p": 96, "Zn 3d": 2, "the rest": 2}, "shares_of_the_lowest_empty_state_percent": {"Se 4p": 3, "the rest": 97}}, "ground_state": {"method": "r²SCAN+rVV10", "program": "our DFT code", "energy_above_hull_meV_per_atom": 31, "magnetic_order": "none"}, "notes_on_the_results": {"notes": ["The rest of the states lies in shells that aren't named, such as most elements' outer s, or in no orbital, as between the atoms. At the conduction-band bottom it is so large that the named shells are a poor description. Most metals' empty p shells aren't projected on, so their neighbours' counts and shares take in part of that weight."]}, "run_times": {"this_property": ["Our DFT code, r²SCAN+rVV10 single point with density of states (8 atoms, 5×5×5 k-mesh, 10×10×10 k-mesh for the density of states): 10 s on 16 vCPUs (AMD EPYC)."]}}